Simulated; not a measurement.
{"formula": "C28H24HgN2O2S2", "space_group": "P-1", "property": "refractive index and optical absorption", "method": {"name": "r²SCAN+rVV10 by independent particles, moved to HSE06's gap, without excitons, local fields, phonons or spin–orbit coupling", "program": "dft", "known_error": "In our tests on three crystals of molecules or rare-gas atoms the refractive index was 6 to 9% too high, partly because their relaxed cells are denser than the measured ones."}, "notes": ["Local fields, which are strong in a molecule or a molecular ion, would lower the index most along its bonds, and can halve the birefringence, though they hardly changed a carbonate's. If p, d or f levels of Hg form a band edge, spin–orbit coupling mixes them, which can brighten a weak or forbidden transition, though not one that parity forbids, and can shrink the spread between polarisations.", "The onsets rest on HSE06's gap, which is too narrow in such crystals, and leave out excitons, which lower a real edge and so take back much of that error, or reverse it. In our two tests, that gap lay 0.3 and 0.4 eV above the measured edge of absorption.", "Coordinates of k are in the reciprocal axes of the conventional cell.", "The remaining notes are on the crystal's structure and ground state.", "In a crystal of molecules, the gap in r²SCAN+rVV10 was typically 35 to 45% narrower than by G₀W₀ in our tests."], "structure": {"cell": {"a": 4.631, "b": 11.307, "c": 12.069, "alpha": 102.53, "beta": 99.54, "gamma": 93.65}, "sites": [["N", "2i", 0.1841, 0.1964, 0.8556], ["H", "2i", 0.021, 0.7893, 0.1271], ["H", "2i", 0.0863, 0.0327, 0.7308], ["H", "2i", 0.1651, 0.4924, 0.3387], ["H", "2i", 0.1492, 0.5822, 0.1682], ["H", "2i", 0.2028, 0.6714, 0.6071], ["H", "2i", 0.2263, 0.4316, 0.5435], ["H", "2i", 0.2578, 0.9631, 0.4337], ["H", "2i", 0.2689, 0.2777, 0.3236], ["H", "2i", 0.2562, 0.4594, -0.0136], ["H", "2i", 0.4055, 0.338, 0.7048], ["H", "2i", 0.4373, 0.1105, 0.7436], ["H", "2i", 0.4451, 0.8677, 0.5951], ["Hg", "1a", 0, 0, 0], ["C", "2i", 0.085, 0.1813, 0.6463], ["C", "2i", 0.1167, 0.3457, 0.5486], ["C", "2i", 0.1231, 0.712, 0.5358], ["C", "2i", 0.1549, 0.8758, 0.4383], ["C", "2i", 0.205, 0.1228, 0.7428], ["C", "2i", 0.2187, 0.2929, 0.6393], ["C", "2i", 0.2129, 0.4391, 0.259], ["C", "2i", 0.2048, 0.4897, 0.1635], ["C", "2i", 0.2589, 0.8228, 0.529], ["C", "2i", 0.2751, 0.3194, 0.2512], ["C", "2i", 0.2649, 0.4207, 0.0614], ["C", "2i", 0.3375, 0.2497, 0.1492], ["C", "2i", 0.337, 0.302, 0.054], ["C", "2i", 0.4119, 0.2318, 0.9438], ["O", "2i", 0.3318, 0.7892, 0.0626], ["S", "2i", 0.4059, 0.0961, 0.1438]], "relaxed_in": "r²SCAN+rVV10", "starting_structure": "a measured one from the Crystallography Open Database"}, "values": {"refractive_index_at_long_wavelengths": 1.84, "electronic_permittivity": 3.4, "refractive_index_at_589_nm": 1.9, "refractive_index_at_589_nm_by_polarisation": {"at 22° from a": 1.75, "at 38° from b": 1.95, "at 52° from b": 1.99}, "birefringence_at_long_wavelengths": 0.206, "birefringence_at_589_nm": 0.24, "abbe_number": 20, "onset_of_direct_absorption_at_1_per_μm_eV": 4.06, "onset_above_band_gap_eV": 0.05, "onset_of_direct_absorption_at_10_per_μm_eV": 4.2, "direct_absorption_at_589_nm_per_μm": 0, "efficiency_of_an_ideal_solar_cell_0.5_μm_thick_by_direct_absorption_percent": 0.0}, "ground_state": {"method": "r²SCAN+rVV10", "program": "dft", "energy_above_hull_meV_per_atom": 176, "magnetic_order": "none"}, "notes_on_the_results": {"notes": ["Every transition is moved up by 0.84 eV, which makes the least direct gap 4.02 eV, as in HSE06. That is also its band gap, to within 0.02 eV.", "The transition across r²SCAN+rVV10's least direct gap, at the zone-boundary point k = (0, 0.5, −0.5), is forbidden or nearly so: its Kane energy 2|p|²/m is under 0.01 eV. The first transition at that point whose mean Kane energy is 1 eV or more lies 0.72 eV higher.", "Some polarisation reaches 1 per μm at 4.03 eV, and at 4.67 eV all of them do, a spread of 0.63 eV. The first polarisation lies at 43° from b and the last at 21° from a, 65° apart.", "Up to 11 eV, the mean ε₂, smoothed by 0.1 eV, has peaks of 1.8 at 4.5 eV, 1.8 at 4.8 eV and 6.3 at 6.0 eV.", "The remaining notes are on the crystal's structure and ground state.", "Its volume ends 7% smaller than in the measured structure from which it began. The calculation leaves out thermal and zero-point expansion."]}, "run_times": {"this_property": ["HSE06 single point with band energies (59 atoms, 12 k-points, bands at 5 k-points): 34 s on 32 vCPUs (Intel Xeon).", "r²SCAN+rVV10 single point with independent-particle optics (59 atoms, 32 k-points, 240 bands, k·p interpolation between the k-points): 87 s on 16 vCPUs (Intel Xeon).", "r²SCAN+rVV10 single point with independent-particle optics (59 atoms, 32 k-points, 1 k-point for the optics, 84 empty bands): 37 s on 16 vCPUs (Intel Xeon).", "Together these used 51 vCPU-minutes."]}}